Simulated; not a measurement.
{"formula": "LaGaTeO6", "space_group": "P-31c", "property": "large polarons", "method": {"name": "r²SCAN, by Fröhlich's model and Feynman's solution of it, from the band masses, the Born charges and the vibrations at Γ", "program": "dft", "known_error": "In our tests on six simple semiconductors and halides, the electrons' coupling lay within 20% of the value that follows from measurements in five (listed by Devreese, arXiv:cond-mat/0004497) and was half of it in CuCl (whose measured phonon we took from memory), and holes, edges of d or f bands and compounds of Pb, Bi or Po weren't tested."}, "notes": ["Spin–orbit coupling is left out. Where an edge is made of the levels of Te, other than s levels, it can change that carrier's mass severalfold, and the other values change with the mass.", "Masses are in electron masses, at the polar phonons' energy from each band edge, and α is the Fröhlich coupling. The model leaves out short-range forces, which can trap a carrier whatever its α.", "Here k is in the reciprocal vectors of the cell that is given.", "The remaining notes are on the crystal's structure and ground state.", "The gap in r²SCAN is typically 20 to 30% too narrow, by our tests."], "values": {"electron_frohlich_coupling": 2.5, "electron_polaron_binding_meV": 151, "electron_polaron_mass_m_e": 1.0, "hole_frohlich_coupling": null, "hole_polaron_binding_meV": null, "hole_polaron_mass_m_e": null, "mean_longitudinal_polar_phonon_meV": 58}, "structure": {"cell": {"a": 5.154, "c": 10.475}, "sites": [["La", "2b", 0, 0, 0], ["Ga", "2c", "1/3", "2/3", 0.25], ["Te", "2d", "2/3", "1/3", 0.25], ["O", "12i", 0.0083, 0.3773, 0.646]], "relaxed_in": "r²SCAN", "starting_structure": "a calculated one from the Alexandria database"}, "ground_state": {"method": "r²SCAN", "program": "dft", "energy_above_hull_meV_per_atom": 0, "magnetic_order": "none"}, "notes_on_the_results": {"notes": ["ε∞ is 3.66 and ε₀ is 14.4, and 1/ε∞ − 1/ε₀, as a mean over directions, is 0.204. The longitudinal polar modes that screen most lie between 20 and 91 meV. One mean stands for them only roughly.", "Electrons, at Γ: the conductivity mass is 0.61, and α uses ⟨√m⟩² = 0.59. Summed over the polar modes, α is 2.50, and with a mean phonon of 58 meV the length √(ħ/2mω) is 10.5 Å. The polaron is bound by 151 meV, and its mass is 1.0.", "Holes, at a point near k = (0.16, 0.16, 0.28): the conductivity mass is 3.9, and α uses ⟨√m⟩² = 3.4. Summed over the polar modes, α is 5.97, and with a mean phonon of 58 meV the length √(ħ/2mω) is 4.4 Å. The polaron is bound by 388 meV, and its mass is 34. With the band's anisotropy, the coupling adds to the polaron's mass, to first order, as α = 7.13 would in a round band. By direction and band, the masses run from about 1.5 to 11 or more, so one mass stands for them only roughly. The polaron's binding and mass are unsure, since so strongly coupled a carrier may well trap itself and hop, which a large polaron's model doesn't describe. None of these numbers for the holes counts as a value, since in some directions their band turns back short of the energy at which its mass is fitted, so that the fitted masses jump from one direction to the next, and since in r²SCAN another valley, or a flat stretch of the band, lies within 0.05 eV of their edge, and the model leaves that out.", "Each band within 0.12 eV of an edge is calculated out to 0.4 Å⁻¹ from it, and interpolated smoothly between the calculated directions. The conductivity mass is from the carriers' mean squared speed in those bands, by Boltzmann's weights. Their kT is set to two fifths of the phonons' energy, so that a parabolic band's current would be carried at that energy.", "For the coupling and the range of masses, a band is taken as a parabola in each direction, which understates α and the polaron's mass where it flattens further out. Where it doesn't reach the phonons' energy, the parabola is fitted where it comes nearest to that, and is rough. In the coupling, a split-off band counts by its Boltzmann factor at 300 K, or is left out if it's over 0.04 eV away and flat in some direction. A polaron's mass is the conductivity mass times the factor that Feynman's whole solution gives for the ellipsoid that best fits its band."]}, "run_times": {"this_property": ["r²SCAN DFPT Γ-point phonons, permittivity and Born charges with their ground state (18 atoms, 48 k-points, further k-points of its own for the field's response): 35 s on 16 vCPUs (Intel Xeon).", "r²SCAN single point with band energies, 2 runs (18 atoms, 48 k-points): 7 s (bands at 56 k-points) and 18 s (bands at 197 k-points) on 16 vCPUs (AMD EPYC).", "r²SCAN single point with band energies, 2 runs (18 atoms, 48 k-points): 6 s (bands at 1 k-point) and 10 s (bands at 20 k-points) on 4 vCPUs (AMD EPYC).", "Together these used 17 vCPU-minutes."]}}